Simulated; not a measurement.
{"film": "amorphous In–Ga–Zn oxide (In:Ga:Zn = 5:1:3)", "defect": "two H in an oxygen vacancy", "method": "Plane-wave PAW DFT in VASP 6.6.1, with the potentials In_d, Ga_d_GW, Zn, O and H, at 450 eV, in a periodic amorphous cell of about 72 metal atoms, made self-consistent at the one k-point (¼, ¼, ¼). Each run begins with a rough one in PBEsol, which in a charged cell gives a BRMIX warning, as it starts from neutral atoms. Every run is a single point at a structure that r²SCAN relaxed in our DFT code, in a cell that a learned potential had quenched. A defect's structure is a minimum from a search about one site. It needn't be the lowest there, nor its charge the stable one. The cell has one defect for about 100 O, and a uniform background cancels any charge. Its O are matched to the perfect film's by the least movement, which also names any vacant site, and a distance from the defect is from the nearest of that site and its H. r²SCAN and LAK are meta-GGAs, and HSE06 is a screened hybrid. A quadrupole coupling, as NMR sees it, is C_Q = eQV_zz/h, where V_zz is the largest principal value in size of the electric field gradient at the nucleus, with the atoms at rest and no spin. η is that tensor's asymmetry, from 0 to 1, and near 1 the sign of C_Q means little. Q is 2.85783 for ²H, −25.58 for ¹⁷O, 772 for ¹¹⁵In, 107 for ⁷¹Ga and 122 for ⁶⁷Zn, in mb (Pyykkö, Mol. Phys. 116, 1328, 2018), the last good to 8%. The cores are frozen, so their polarisation is left out. The atoms described are any H, any hydroxyl's O, the nearest metal to any H on metal and, where electrons are trapped, the nearby metal or pair of metals whose spheres gain most s electrons in r²SCAN. Beside an H, those must also match the metals that hold the electrons in our DFT code. If that leaves no O or no metal, the most changed one is added, which is that within 4 Å whose 1s level the defect moves most, up or down. In, Ga and Zn count as bonded to O within 2.65, 2.35 and 2.5 Å, and to H within 2.45, 2.2 and 2.25, and H to O within 1.3.", "film's_making": "The film is modelled by 6 cubic, periodic and stoichiometric cells of 168 atoms, with no surface and no hydrogen of their own. A learned potential cooled each from a melt, at 10 K/ps from 1,900 to 700 K, at no pressure. 2 more of this film's cells were dropped for beginning to crystallise. r²SCAN relaxed the cells to zero pressure, though a cube keeps a shear stress of about 1 GPa, and aged them: it put a vacancy (neutral, and +2) or a proton at each O, or a hydride beside each metal atom, relaxed, undid that and relaxed again, and kept any form that was over 0.04 eV lower with no O–O or metal–metal bond. A wider search can still find lower ones. A sputtered or ALD film isn't made so, and its structure may differ.", "known_errors": "Against PySCF's r²SCAN with all electrons in 11 small molecules, the gradients at In, Ga and Zn were on average 10 to 12% too small with the usual potentials, and 2 to 4% with semicore ones, which free the next s and p shells. With either they were about 4% too small at O, and 3% too large at H. In four cells of amorphous InGaZnO₄, semicore potentials raised In's by 10%, Ga's by 9% and Zn's by 4%. No value here is corrected for that. In five defects' cells with the usual potentials, a cutoff of 600 eV or four k-points moved an element's in r²SCAN by under 1% on average. No larger cell was tried, and no second code has repeated a film.", "lab_check": "Against seven measured couplings of Zn, Ga and O in crystalline oxides and hydroxides, r²SCAN's median miss was 20%, which misses our bar of 15%, LAK's 20% and HSE06's 18%. r²SCAN's were 20 to 26% too small at three Ga, 43% at the one Zn, and up to 17% too large at three O. With semicore potentials, which we tried afterwards, its median miss was 18%. We found none at In or H, or in a film.", "series": "Quadrupole couplings: pairs of H in oxygen vacancies in amorphous In–Ga–Zn oxide (In:Ga:Zn = 5:1:3)", "cell": {"name": "cell 6, site 143", "atoms_with_no_defect": "In40 Ga8 Zn24 O96", "side_Å": 12.89, "film's_density_g/cm³": 6.31}, "charge": "+2", "hydrogen_is": "one H on metal and a hydroxyl", "metals_about_the_vacant_site_in_the_perfect_film": "In2Zn2", "atoms_within_4_Å_of_the_defect_or_described_below,_by_their_numbers_in_this_cell,_xyz_in_Å": "the vacant site: -0.08 -0.29 0.24; H 167: 0.00 0.00 0.00; H 168: 1.76 0.34 2.51; O 83: 1.41 1.30 2.60; O 125: 2.23 -1.13 2.46; In 39: -0.36 1.38 1.19; Zn 64: -0.32 -0.61 -1.84; Zn 55: -2.23 -0.94 0.24; O 133: 4.17 0.62 3.25; In 14: 0.36 1.06 4.57; O 90: -1.51 -1.79 1.83; In 19: 0.56 -2.22 1.93; In 0: 3.08 2.49 3.48; In 27: 4.10 -0.39 1.31; O 142: -2.62 0.99 0.37; O 141: -1.64 -2.01 -1.42; In 34: 3.29 -1.23 4.38; O 96: -0.83 1.07 -2.59; O 162: -1.20 0.78 3.02; O 74: 0.61 2.99 -0.04; O 147: 2.89 -1.03 -0.28; O 103: 0.69 -3.29 0.09; O 161: 1.15 -1.86 -2.28; O 113: 1.47 -0.61 5.52; Zn 69: -0.37 2.78 -1.75; O 159: 2.19 2.03 5.34; O 123: 4.36 1.59 0.38; O 120: 2.30 1.82 -2.07; O 91: 3.01 3.70 1.81; O 128: -0.28 -2.24 4.10; In 23: 2.94 -0.16 -2.17; Ga 47: -1.61 -0.97 3.56; In 5: 2.68 2.82 -0.24; O 164: -1.06 3.20 1.85; In 13: -3.27 1.31 -1.64; In 12: -0.29 -3.59 -1.84; In 15: 2.58 -3.04 -0.84", "nuclei": [{"nucleus": "²H of atom 167", "is": "an H on metal", "neighbours_(and_how_many_O_each_metal_has)": "In at 1.86 Å (5 O), Zn at 1.97 Å (3 O); nearest O at 2.82 and 2.92 Å", "C_Q_MHz": {"r²SCAN": 0.048, "LAK": 0.05, "HSE06": 0.05}, "η": {"r²SCAN": 0.1, "LAK": 0.1, "HSE06": 0.1}}, {"nucleus": "²H of atom 168", "is": "a hydroxyl's H", "neighbours_(and_how_many_O_each_metal_has)": "nearest O at 1.023 and 1.54 Å; its O has In at 2.24 Å (5 O), In at 2.25 Å (6 O), In at 2.26 Å (5 O)", "C_Q_MHz": {"r²SCAN": 0.144, "LAK": 0.139, "HSE06": 0.144}, "η": {"r²SCAN": 0.03, "LAK": 0.04, "HSE06": 0.03}}, {"nucleus": "¹⁷O of atom 83", "is": "a hydroxyl's O", "neighbours_(and_how_many_O_each_metal_has)": "In at 2.24 Å (5 O), In at 2.25 Å (6 O), In at 2.26 Å (5 O); H at 1.023 Å", "from_the_defect_Å": 1.02, "in_the_perfect_film": "In at 2.08 Å (5 O), In at 2.09 Å (5 O), In at 2.10 Å (6 O)", "moved_from_there_Å": 0.18, "in_the_perfect_film_in_r²SCAN": {"C_Q_MHz": 4.16, "η": 0.46}, "C_Q_MHz": {"r²SCAN": -3.16, "LAK": -3.53, "HSE06": -3.1}, "η": {"r²SCAN": 0.76, "LAK": 0.66, "HSE06": 0.81}}, {"nucleus": "¹¹⁵In of atom 39", "is": "the nearest metal to an H on metal", "neighbours": "O at 2.06, 2.11, 2.24, 2.26 and 2.44 Å; H at 1.86 Å; nearest metal Zn at 3.13 Å", "from_the_defect_Å": 1.86, "in_the_perfect_film": "O at 2.06, 2.08, 2.08, 2.15 and 2.22 Å; nearest metal Zn at 3.20 Å", "moved_from_there_Å": 0.31, "in_the_perfect_film_in_r²SCAN": {"C_Q_MHz": -178, "η": 0.66}, "C_Q_MHz": {"r²SCAN": 285, "LAK": 285, "HSE06": 298}, "η": {"r²SCAN": 0.86, "LAK": 0.87, "HSE06": 0.85}}], "other_atoms_within_4_Å": {"columns": "the atom (and its neighbours), its distance from the defect in Å, C_Q in MHz in the perfect film in r²SCAN, the same here in r²SCAN, LAK and HSE06, and η here in r²SCAN", "rows": ["O 125 (In3, was In4) 1.54 -3.55 -4.02 -3.74 -4.28 0.60", "Zn 64 (3 O and 1 H, was 4 O) 1.97 -13.5 30.3 30.7 31.0 0.74", "Zn 55 (4 O, was 5 O) 2.25 22.4 12.3 12.5 12.4 0.33", "O 133 (In3Zn) 2.53 -1.65 -2.05 -1.94 -2.20 0.14", "In 14 (6 O) 2.60 162 113 114 120 0.99", "O 90 (InGaZn2) 2.61 2.85 2.79 2.63 2.91 0.78", "In 19 (5 O) 2.64 -201 203 201 213 0.72", "In 0 (5 O) 2.70 291 254 250 266 0.73", "In 27 (5 O) 2.73 169 -182 -180 -190 0.26", "O 142 (In3Zn, was In2Zn) 2.82 3.03 2.38 2.25 2.56 0.90", "O 141 (In2Zn2) 2.85 4.09 3.95 3.65 4.20 0.71", "In 34 (6 O) 2.88 -171 -165 -163 -176 0.99", "O 96 (InGaZn2, was GaZn2) 2.92 4.11 3.78 3.58 3.88 0.23", "O 162 (In3Ga) 3.04 -2.65 -1.53 -1.44 -1.61 0.74", "O 74 (In2Zn2) 3.05 2.47 2.74 2.68 2.76 0.43", "O 147 (In3) 3.08 4.92 5.14 4.76 5.40 0.30", "O 103 (In4) 3.09 1.76 2.10 1.97 2.22 0.89", "O 161 (In4Zn) 3.16 -2.16 -2.13 -2.12 -2.07 0.59", "O 113 (In3Ga) 3.17 1.77 -1.35 -1.29 -1.39 0.77", "Zn 69 (4 O) 3.31 -24.4 22.4 22.9 -23.2 0.98", "O 159 (In3Zn, was In4Zn) 3.33 3.17 2.97 2.84 3.12 0.42", "O 123 (In2Zn2) 3.58 3.20 2.81 2.66 3.02 0.46", "O 120 (In2Zn) 3.59 4.57 4.64 4.34 4.85 0.34", "O 91 (In2Zn2) 3.65 2.24 2.42 2.23 2.58 0.54", "O 128 (In2Ga2, was InGa2) 3.65 -4.18 4.34 4.04 4.62 0.73", "In 23 (5 O) 3.66 -148 -144 -143 -151 0.75", "Ga 47 (5 O) 3.73 10.6 -9.5 -9.6 -9.9 0.91", "In 5 (5 O) 3.82 231 245 241 258 0.70", "O 164 (In2Zn2) 3.85 -1.93 -2.00 -1.81 -2.13 0.45", "In 13 (6 O, was 5 O) 3.89 356 346 343 365 0.81", "In 12 (5 O) 3.90 291 287 284 298 0.46", "In 15 (6 O) 3.97 171 178 176 187 0.41"]}, "run_times": ["r²SCAN ground state, with core levels and field gradients, in VASP, 2 runs (168 to 169 atoms): 584 to 766 s each on 16 vCPUs (AMD EPYC, Intel Xeon).", "LAK ground state, with core levels and field gradients, in VASP (169 atoms): 1,054 s on 16 vCPUs (AMD EPYC).", "HSE06 ground state, with core levels and field gradients, in VASP (169 atoms): 2,612 s on 16 vCPUs (Intel Xeon)."]}